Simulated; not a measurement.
{"formula": "CoFeF6", "space_group": "P-1", "property": "magnetic ground state among collinear orders", "method": {"name": "r²SCAN+U (U = 2.3 eV on Co and 2.5 eV on Fe)", "program": "dft", "known_error": "On oxides and halides with a U in our tests, it told rightly whether a magnet has a net moment or is an antiferromagnet in 158 of 184, missed measured ordered moments by 0.3 μB on average, and gave an order to 10 of 11 that really have none. Its competing phases and elements may have used one too. Put on one zero, their energies agreed within 0.13 meV per atom in nine of ten, but about one magnetic run in fifty ended in another state."}, "notes": ["The moments are spins alone, and a site's is that within a sphere whose radius is about 0.4 of its atom's shortest bond.", "In our tests on five chlorides and bromides, the gap in r²SCAN with a U was up to 1.5 eV too narrow. We have tested no fluoride, whose gap may be several eV too narrow.", "With a U, an order of the d orbitals can distort a crystal far more than it really does."], "caution": "Some of these results are doubtful; see the notes after them.", "structure": {"cell": {"a": 5.015, "b": 5.047, "c": 5.318, "alpha": 62.34, "beta": 62.09, "gamma": 60.72}, "sites": [["Co", "1a", 0, 0, 0], ["Fe", "1h", 0.5, 0.5, 0.5], ["F", "2i", 0.1357, 0.3572, 0.7534], ["F", "2i", 0.2448, 0.8586, 0.2522], ["F", "2i", 0.3641, 0.7505, 0.7486]], "relaxed_in": "r²SCAN+U (U = 2.3 eV on Co and 2.5 eV on Fe)", "starting_structure": "a calculated one from the Open Quantum Materials Database"}, "values": {"magnetic_order": "ferrimagnetic", "kind_of_order_is_decided_in_this_method": true, "net_moment_μB_per_formula_unit": 1.0, "magnetisation_T": 0.12, "site_moments_μB": {"Co": -3.14, "Fe": 4.06}, "list_of_orders": [{"order": "the ground state's order (spins opposed in all of the Co–Fe pairs at 3.65 Å and none of the Co–Co pairs at 4.96 Å)", "energy_meV_per_magnetic_atom": -131}, {"order": "spins opposed in 2/3 of the Co–Fe pairs at 3.65 Å and half of the Co–Co pairs at 4.96 Å", "energy_meV_per_magnetic_atom": -96}, {"order": "spins opposed in 2/3 of the Co–Fe pairs at 3.65 Å and all of the Co–Co pairs at 4.96 Å", "energy_meV_per_magnetic_atom": -82}, {"order": "parallel spins", "energy_meV_per_magnetic_atom": 0}]}, "ground_state": {"method": "r²SCAN+U", "program": "dft", "energy_above_hull_meV_per_atom": 2}, "notes_on_the_results": {"notes": ["By their coarse meshes of k-points, the list's energies can be several meV off.", "The crystal's relaxation began in space group R-3 with 8 atoms in the primitive cell, and didn't keep that symmetry.", "Spins are opposed in all of the Co–Fe pairs at 3.68 Å and in none of the Co–Co pairs at 5.02 Å. The pairs that F bridges at over 140° are Co–F–Fe at 3.68 Å (146 to 147°), all opposed.", "This is the lowest state found from 18 collinear starts. The list's distances and energies, per Co or Fe atom, are from rougher runs with fewer k-points, on the structure relaxed from parallel spins. With the two compared states relaxed and with the full k-points, this state lies 139 meV per Co or Fe atom below parallel spins. The list leaves out further states, from −90 up.", "The electrons with a U may settle in several states, and this is the lowest that a search found in this cell. The orbitals with a U have less symmetry than the starting structure, and the atoms were free to follow. A run that starts from free atoms' orbitals, with high parallel spins, ends instead in a metal. That lies 72 meV per atom above the lowest state that a search of the orbitals finds, with both on a starting guess that a learned potential had relaxed and DFT hadn't."]}}